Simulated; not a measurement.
{"material": "amorphous As₃₅Se₆₅", "family": "selector and phase-change alloys", "design": {"base": "Se", "second": "As", "second_percent": 35, "third": null, "third_percent": 0, "fourth": null, "fourth_percent": 0}, "nominal_atomic_percent": {"As": 35.0, "Se": 65.0}, "method": "One cell of this glass, which learned potentials quenched from the melt and DFT then relaxed. One cell's values scatter about the glass's. The melts were cooled under a load, which was chosen to bring six trial glasses near their measured densities. So fast a quench leaves more disorder than a real glass has, and the composition may really crystallise or unmix. VASP then calculated the cells in r²SCAN+rVV10 at one k-point, without spin. A cell counts as relaxed if no force is over 0.15 eV/Å. A learned potential proposes how the ions follow a strain or a field, and directions in which it slides are pinned. That can leave one cell's modulus a fifth too high. The moduli are Voigt's averages, an upper bound. Neighbours are counted within 0.4 Å of the sum of their covalent radii but not across four-membered rings, and their means are over the atoms. The mean bond length averages each kind of bond's median. The formation energy is from the elements' crystals and molecules, whose runs had their own cutoff and k-meshes, with no correction. The electrons' responses are plain r²SCAN's. The spectrum is of independent electrons on a finer mesh, with the empty bands raised by HSE06's shift. Tauc's line is fitted where α is 100,000 to 400,000 per cm. The index is at 1550 nm, from that spectrum alone. The index leaves out the defects' absorption, below the Tauc gap or under 0.25 eV in r²SCAN. A nearly gapless cell's index can be a fifth from the others'.", "check_against_measurements": {"summary": "Against measurements on chalcogenide films and glasses, this method's mean error, and its root-mean-square error in a change, were: density 3% low and 4% (32 cases, and 1 with no value); Young's modulus 14% low and 20% (32 cases); index 7% high and 11% (18 cases); dielectric constant κ 4% high and 24% (8 cases, and 2 with no value); Tauc gap 22% low and 29% (27 cases). Over amorphous materials of all sorts, they were 1% high and 2% for 50 bond lengths, and 1% high and 13% for 53 coordination numbers. Between like materials the Tauc gap did no better than predicting no change. There were too few cases to judge dielectric constant κ. No formation energy or thermal conductivity was compared.", "properties": {"density": {"bar": "met", "least_change_taken_as_resolved": "10%"}, "Young's modulus": {"bar": "missed, with an error in a change of 20%, against a bar of 13% and 44% for predicting no change", "least_change_taken_as_resolved": "22%"}, "refractive index": {"bar": "missed, with an error in a change of 11%, against a bar of 3.5% and 22% for predicting no change", "least_change_taken_as_resolved": "13%"}, "mean bond length": {"bar": "missed, with an error in a change of 2.7% among films, against a bar of 2% and 22% for predicting no change", "least_change_taken_as_resolved": "4%"}, "mean coordination number": {"bar": "missed, with an error in a change of 13% (15% among films), against a bar of 10% and 69% for predicting no change", "least_change_taken_as_resolved": "17%"}}, "failed": {"Tauc gap, between like materials": "an error in a change of 29%, against a bar of 9% and 24% for predicting no change"}}, "atoms_in_the_cell": {"As": 36, "Se": 66}, "density_g_per_cm3": 4.447, "youngs_modulus_gpa": 17.792, "mean_coordination": 2.373, "mean_bond_length_angstrom": 2.419, "formation_energy_ev_per_atom": -0.036, "bulk_modulus_gpa": 13.919, "shear_modulus_gpa": 6.912, "failures": [], "structure_from_the_learned_potential": {"cubic_cell_side_angstrom": 14.321, "positions_angstrom": {"As": [[14.274, 4.899, 1.751], [7.017, 2.624, 11.045], [12.84, 12.548, 1.199], [10.143, 4.584, 13.734], [4.419, 5.432, 4.807], [0.326, 1.351, 1.222], [7.131, 8.372, 8.422], [11.034, 1.104, 8.734], [10.369, 1.379, 0.514], [4.348, 10.907, 4.494], [9.58, 10.551, 6.447], [5.827, 0.857, 13.808], [5.765, 9.876, 9.898], [1.884, 2.245, 5.84], [13.83, 13.35, 4.364], [6.475, 0.589, 8.333], [4.41, 6.268, 9.681], [2.805, 7.162, 1.076], [9.81, 13.229, 12.064], [9.579, 6.65, 11.024], [9.478, 6.417, 7.434], [1.231, 9.005, 5.566], [4.006, 13.778, 10.395], [12.363, 10.136, 3.817], [5.405, 8.905, 13.595], [4.551, 2.441, 3.429], [0.938, 6.925, 8.775], [11.244, 5.448, 3.587], [3.479, 13.592, 6.882], [12.868, 3.659, 9.573], [7.993, 6.64, 4.405], [2.259, 12.48, 12.997], [12.441, 3.111, 5.891], [12.358, 8.538, 7.219], [0.871, 8.867, 12.783], [6.35, 12.988, 2.305]], "Se": [[4.38, 6.723, 13.639], [3.084, 4.377, 3.093], [8.031, 11.281, 2.913], [13.412, 3.182, 0.288], [8.521, 2.293, 1.849], [6.757, 2.891, 0.406], [1.213, 5.818, 14.217], [10.795, 12.984, 8.85], [3.394, 12.081, 8.774], [2.309, 2.261, 0.162], [8.981, 5.023, 9.355], [3.192, 8.833, 4.078], [5.217, 3.269, 5.605], [8.157, 13.602, 5.452], [11.881, 6.183, 7.417], [11.498, 9.59, 12.615], [2.779, 8.035, 9.921], [10.514, 9.515, 8.447], [14.227, 2.459, 4.435], [13.945, 8.939, 9.029], [8.194, 5.664, 12.735], [4.34, 11.739, 2.193], [11.556, 5.772, 12.167], [6.612, 8.342, 11.578], [10.373, 8.993, 4.769], [14.268, 3.691, 7.666], [8.75, 4.774, 5.837], [5.972, 13.918, 4.524], [12.941, 11.467, 5.703], [8.379, 11.32, 12.004], [1.473, 6.769, 6.39], [3.757, 0.462, 0.71], [0.519, 12.144, 2.504], [2.416, 11.978, 5.44], [7.229, 9.816, 6.501], [13.722, 14.169, 13.887], [5.377, 6.949, 7.558], [6.934, 9.236, 2.689], [0.146, 4.544, 11.171], [9.286, 6.216, 2.421], [4.591, 12.284, 12.185], [13.918, 8.295, 3.915], [10.031, 2.381, 12.681], [12.036, 11.904, 12.186], [4.862, 2.228, 12.106], [6.129, 5.787, 3.15], [12.961, 1.305, 10.133], [1.863, 14.253, 11.429], [7.684, 11.396, 9.725], [1.443, 0.426, 7.405], [1.134, 10.905, 11.519], [7.567, 0.329, 10.489], [11.221, 3.093, 3.394], [9.461, 13.438, 0.095], [2.97, 4.621, 8.627], [7.461, 8.528, 0.516], [11.907, 13.901, 2.98], [2.067, 9.429, 0.467], [11.948, 0.823, 6.506], [8.206, 1.206, 6.762], [6.062, 2.889, 8.817], [2.843, 0.865, 4.051], [13.23, 9.335, 14.152], [12.324, 6.259, 1.539], [12.737, 12.292, 9.957], [2.217, 3.622, 10.632]]}}, "structure_relaxed_by_dft": {"cubic_cell_side_angstrom": 14.347, "positions_angstrom": {"As": [[14.258, 4.982, 1.698], [6.876, 2.594, 11.082], [12.846, 12.597, 1.231], [10.071, 4.635, 13.765], [4.419, 5.307, 4.912], [0.28, 1.437, 1.199], [7.267, 8.572, 8.425], [11.178, 1.222, 8.755], [10.331, 1.386, 0.604], [4.281, 10.85, 4.599], [9.765, 10.66, 6.446], [5.783, 0.848, 13.929], [5.842, 10.006, 9.946], [1.879, 2.252, 5.953], [13.865, 13.4, 4.41], [6.442, 0.357, 8.466], [4.567, 6.438, 9.345], [2.819, 7.255, 1.055], [9.823, 13.322, 12.079], [9.537, 6.58, 11.003], [9.346, 6.354, 7.478], [1.067, 9.0, 5.499], [3.862, 13.837, 10.422], [12.312, 10.215, 3.761], [5.482, 8.983, 13.633], [4.543, 2.335, 3.401], [1.008, 6.902, 8.767], [11.293, 5.53, 3.571], [3.412, 13.58, 6.947], [13.322, 3.617, 9.769], [8.002, 6.626, 4.492], [2.188, 12.523, 13.054], [12.447, 3.206, 5.774], [12.412, 8.399, 7.33], [0.908, 8.899, 12.782], [6.291, 12.98, 2.347]], "Se": [[4.397, 6.828, 13.621], [3.124, 4.342, 3.12], [8.012, 11.283, 2.948], [13.448, 3.278, 0.19], [8.42, 2.072, 2.019], [6.774, 2.836, 0.563], [1.21, 5.922, 14.224], [10.803, 13.132, 8.888], [3.236, 12.099, 8.854], [2.295, 2.271, 0.187], [8.729, 4.987, 9.373], [3.113, 8.793, 4.146], [5.362, 3.152, 5.534], [8.175, 13.551, 5.443], [11.71, 6.127, 7.861], [11.557, 9.697, 12.556], [2.903, 8.214, 9.507], [10.598, 9.577, 8.447], [14.327, 2.497, 4.455], [13.878, 8.802, 9.215], [8.12, 5.66, 12.73], [4.299, 11.697, 2.288], [11.504, 5.662, 12.13], [6.7, 8.459, 11.609], [10.427, 9.009, 4.798], [0.034, 3.735, 7.679], [8.822, 4.72, 5.799], [5.961, 13.943, 4.569], [12.965, 11.466, 5.685], [8.506, 11.321, 12.02], [0.927, 6.742, 6.3], [3.716, 0.455, 0.83], [0.527, 12.246, 2.518], [2.354, 11.924, 5.527], [7.358, 10.194, 6.662], [13.686, 14.231, 13.925], [5.631, 7.186, 7.297], [6.918, 9.231, 2.704], [0.941, 4.039, 11.191], [9.27, 6.235, 2.472], [4.511, 12.388, 12.228], [13.94, 8.417, 3.678], [9.88, 2.36, 12.82], [12.126, 12.006, 12.192], [4.771, 2.281, 12.295], [6.087, 5.874, 3.253], [13.156, 1.208, 10.087], [1.738, 14.322, 11.532], [7.807, 11.486, 9.735], [1.379, 0.389, 7.443], [1.125, 10.937, 11.523], [7.388, 0.233, 10.722], [11.38, 3.158, 3.377], [9.493, 13.461, 0.09], [3.161, 4.839, 8.203], [7.506, 8.494, 0.557], [11.907, 13.911, 3.038], [2.096, 9.52, 0.43], [11.899, 0.931, 6.441], [8.215, 0.999, 6.936], [5.928, 2.683, 8.834], [2.835, 0.812, 4.149], [13.259, 9.393, 14.112], [12.274, 6.321, 1.47], [12.734, 12.317, 9.906], [2.786, 3.311, 9.977]]}}, "run_times": ["melt and quench on a learned NEP in LAMMPS, and an anneal on PET-MAD-S 1.6, 6 runs (97 to 102 atoms): 726 to 1,406 s each on 4 vCPUs (AMD EPYC, Intel Xeon).", "r²SCAN+rVV10 relaxation in VASP, 6 runs (97 to 102 atoms): 519 to 3,301 s each on 16 vCPUs (AMD EPYC, Intel Xeon).", "r²SCAN response to a field in VASP, with no result, 2 runs: 69 to 143 s each on 16 vCPUs (AMD EPYC).", "r²SCAN+rVV10 elastic constants in VASP, 6 runs (97 to 102 atoms): 604 to 1,241 s each on 16 vCPUs (AMD EPYC, Intel Xeon).", "HSE06 levels in VASP, 4 runs (97 to 102 atoms): 183 to 275 s each on 16 vCPUs (AMD EPYC, Intel Xeon).", "r²SCAN optical spectrum in VASP, 4 runs (97 to 102 atoms): 538 to 1,043 s each on 16 vCPUs (AMD EPYC, Intel Xeon).", "r²SCAN response to a field in VASP, 2 runs (98 atoms): 1,313 to 2,313 s each on 16 vCPUs (AMD EPYC, Intel Xeon).", "r²SCAN+rVV10 force constants in VASP, 2 runs (98 atoms): 422 to 572 s each on 16 vCPUs (AMD EPYC, Intel Xeon)."]}